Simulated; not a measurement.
{"formula": "Ni2O(PO4)", "space_group": "I4_1/amd", "property": "surface energy and work function", "of": {"face": "(1 0 3)", "terminations": ["O, with P at 1.43 Å beneath it as cut", "O, with O at 0.15 Å, Ni at 0.39 Å and O at 0.79 Å beneath it as cut"]}, "method": {"name": "r²SCAN on a slab", "program": "dft", "known_error": "In our r²SCAN tests on four faces of Fe and Ni, work functions were 0.25 to 1.0 eV too low, and Fe's mean surface energy matched measurement; other magnets' are untested."}, "notes": ["The slab was started in the crystal's magnetic order, and no other was tried at the face.", "The surface stress is rough: in our test on one face of a metal, it went from 0.8 to 1.9 N/m with the mesh and the thickness.", "The moments are sizes, for each element's outermost atoms, however deep those lie. Each is within a sphere whose radius is about 0.4 of its atom's shortest bond, so a change in that bond at the face changes the value by that alone.", "The cut isn't flat, but goes round some atoms.", "The cut breaks 17.2 Ni–O (1.98 to 2.00 Å) bonds per nm², for the two new faces together.", "The slab's two sides differ, so its energy and stress are their means, and any pair of numbers is in the order of the terminations.", "The slab's atoms weren't shaken in DFT, so any distortion that orders the orbitals at the face may have been missed. In our tests with a U on six faces whose ions have a choice of orbitals, shaking lowered two surface energies, by 12 and 23%.", "The slab is bare and stoichiometric. A learned potential (PET-OMat) chose its cut and starting positions, from which r²SCAN relaxed it, with its middle held. A reconstruction may have been missed, and no other thickness was tried.", "The remaining notes are on the crystal's structure and ground state.", "Without a U, r²SCAN can turn an insulating oxide or halide with moments into a metal.", "r²SCAN can give a metal moments that are too large, or that the real one lacks, and can choose the wrong order."], "caution": "Some of these results are doubtful; see the notes after them.", "values": {"mean_surface_energy_J_per_m2": 1.33, "work_function_eV": [7.49, 6.98], "mean_tensile_surface_stress_averaged_over_directions_N_per_m": 1.2, "outer_atoms_move_out_from_slab_middle_A": [{"O": 0.13}, {"O": -0.09}], "moment_within_spheres_of_topmost_atoms_μB": [{"Ni": 1.55}, {"Ni": 1.67}], "their_moment_within_spheres_in_the_crystal_μB": [{"Ni": 1.4}, {"Ni": 1.4}]}, "structure": {"origin_choice": 2, "cell": {"a": 5.288, "c": 11.772}, "sites": [["Ni", "8c", 0, 0, 0], ["P", "4b", 0, 0.25, 0.375], ["O", "4a", 0, 0.75, 0.125], ["O", "16h", 0, 0.0051, 0.3054]], "relaxed_in": "r²SCAN", "starting_structure": "a calculated one from the Materials Project", "slab": {"atoms": 64, "thickness_A": 12.6, "surface_cell": {"a": 5.29, "b": 10.22, "gamma": 105.0}}}, "ground_state": {"method": "r²SCAN", "program": "dft", "energy_above_hull_meV_per_atom": 0, "magnetic_order": "antiferromagnetic", "kind_of_order_is_decided_in_this_method": false}, "notes_on_the_results": {"notes": ["In r²SCAN+U (U = 2.4 eV on Ni) the crystal is a metal. Here it's relaxed and cut without the U, which our slabs keep only for closed shells, or for magnets with a clear gap. The slab's d or f electrons may still have settled in other orbitals than the crystal's, which isn't checked directly.", "Another cut of this face gives 1.29 J/m², as the mean of its two sides.", "The remaining notes are on the crystal's structure and ground state.", "The magnetic order is undecided, since the lowest states are too close to rank with confidence."]}, "run_times": {"this_property": ["The learned potential PET-OMat, first guess at the structure, which DFT may not use (16 atoms): 9 s on 4 vCPUs (AMD EPYC).", "The learned potential PET-OMat, screening and relaxations of candidate slabs, 3 runs (at most 96 atoms): from 87 s (1 face) to 9.4 min (12 faces) on 16 vCPUs (AMD EPYC), summing to 15 min.", "r²SCAN relaxation in a fixed cell, 5 runs (spin-polarised, cell with vacuum): from 2.0 min (32 atoms, 49 k-points, 7 steps) to 13 min (64 atoms, 28 k-points, 11 steps) on 16 vCPUs, summing to 38 min.", "r²SCAN single point, 6 runs (spin-polarised): from 52 s (16 atoms, 1,386 k-points) to 21 min (64 atoms, 66 k-points, cell with vacuum) on 16 vCPUs, summing to 49 min.", "r²SCAN single point, 3 runs (spin-polarised): from 5 s (16 atoms, 1,232 k-points) to 9 s (32 atoms, 121 k-points, cell with vacuum) on one H100 GPU, summing to 20 s.", "r²SCAN single point with band energies (32 atoms, 121 k-points, bands at 38 k-points, spin-polarised, cell with vacuum): 3.8 min on 16 vCPUs (AMD EPYC).", "Together these used 28 vCPU-hours and 20 s of an H100.", "These runs were for 5 cuts of its faces together."]}}